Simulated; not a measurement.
{"formula": "Ca3MnN3", "space_group": "Cmcm", "property": "electronic permittivity and Born charges", "method": {"name": "HSE06 perturbation theory, with the ions held, on the structure from r²SCAN, in its magnetic order", "program": "dft", "known_error": "In our tests of HSE06 on 15 magnetic insulators, beside four in which it gave no value or didn't finish, the electronic permittivity was typically 6% from the measured one, and no crystal's mean error was much over 10%, except in two compounds of Eu, whose values were 20 and 51% too high."}, "notes": ["The indices and the reflectance, at normal incidence, hold well below the gap and above the vibrations, and the polarisability is by Clausius and Mossotti's relation. A single permittivity is a mean over directions, and the single index and the reflectance follow from the mean electronic permittivity. The principal indices are listed lowest first, and the birefringence is their spread.", "Tensors have x along a and y in the plane of a and b, and a Born tensor is that of the atom at its site's listed position, with a row for each direction of the field. An element's sites are numbered in the structure's order.", "The structure's stability wasn't tested in HSE06.", "The remaining notes are on the crystal's structure and ground state.", "r²SCAN can choose the wrong magnetic order, or give one to a crystal that really has none."], "caution": "Some of these results are doubtful; see the notes after them.", "structure": {"cell": {"a": 8.338, "b": 10.185, "c": 5.011}, "sites": [["Ca", "4c", 0, 0.1078, 0.25], ["Ca", "8g", 0.2124, 0.384, 0.25], ["Mn", "4c", 0, 0.6995, 0.25], ["N", "4c", 0, 0.8745, 0.25], ["N", "8g", 0.1921, 0.6255, 0.25]], "relaxed_in": "r²SCAN", "starting_structure": "a calculated one from the Materials Project"}, "values": {"electronic_permittivity": 6.32, "refractive_index": 2.51, "principal_refractive_indices": [2.385, 2.495, 2.657], "birefringence": 0.271, "reflectance_below_the_gap": 0.186, "electronic_polarisability_Å3_per_formula_unit": 16.2, "electronic_permittivity_tensor": [[6.22, 0, 0], [0, 5.69, 0], [0, 0, 7.06]], "born_charges_e": [{"site": "Ca1", "mean": 2.79, "tensor": [[3.23, 0, 0], [0, 2.56, 0], [0, 0, 2.59]]}, {"site": "Ca2", "mean": 2.32, "tensor": [[2.09, -0.74, 0], [-0.35, 2.31, 0], [0, 0, 2.56]]}, {"site": "Mn", "mean": 0.12, "tensor": [[2.5, 0, 0], [0, 1.69, 0], [0, 0, -3.83]]}, {"site": "N1", "mean": -2.63, "tensor": [[-2.37, 0, 0], [0, -4.22, 0], [0, 0, -1.3]]}, {"site": "N2", "mean": -2.46, "tensor": [[-3.77, 0.83, 0], [0.98, -2.33, 0], [0, 0, -1.28]]}]}, "ground_state": {"method": "r²SCAN", "program": "dft", "energy_above_hull_meV_per_atom": 0, "magnetic_order": "antiferromagnetic"}, "notes_on_the_results": {"notes": ["Where the gap without exact exchange is narrow or closed, as it is here, HSE06's electronic permittivity can be far off.", "The remaining notes are on the crystal's structure and ground state.", "Without a U, the gap in r²SCAN of a compound with moments on an open d shell can be several times too narrow."]}, "run_times": {"this_property": ["HSE06 single point (14 atoms, 48 k-points, spin-polarised): 52 s on 16 vCPUs (AMD EPYC).", "HSE06 DFPT permittivity and Born charges with their ground state (14 atoms, 48 k-points, 360-point k-mesh for the field's response in a reduced basis, 12-point k-mesh for the exact exchange in that response, spin-polarised): 62 min on 32 vCPUs (AMD EPYC).", "Together these used 33 vCPU-hours."]}}